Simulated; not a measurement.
{"formula": "BP", "space_group": "F-43m", "property": "pair of antisites", "of": {"defect": "B and P on each other's sites", "charge": 0}, "method": {"name": "r²SCAN supercell, relaxed in a fixed cell", "program": "dft", "known_error": "It wasn't checked against measurement; in seven tests a larger cell changed it by up to 0.34 eV, and may change it by more where the two atoms aren't neighbours or leave their sites."}, "notes": ["Two nearby atoms of unlike elements, from among B and P, were exchanged in a supercell of 72 atoms that repeats every 10.1 Å, and all atoms were relaxed in the fixed cell.", "Only the neutral defect was calculated, though in a crystal with a gap a charged one may cost less.", "The remaining notes are on the crystal's structure and ground state.", "The gap in r²SCAN is typically 20 to 30% too narrow, by our tests."], "caution": "Some of these results are doubtful; see the notes after them.", "values": {"energy_to_exchange_two_nearby_atoms_eV": 2.58}, "structure": {"cell": {"a": 4.537}, "sites": [["B", "4a", 0, 0, 0], ["P", "4c", 0.25, 0.25, 0.25]], "relaxed_in": "r²SCAN", "starting_structure": "a measured one from the Crystallography Open Database"}, "ground_state": {"method": "r²SCAN", "program": "dft", "energy_above_hull_meV_per_atom": 0, "magnetic_order": "none"}, "notes_on_the_results": {"notes": ["The pair is B–P (1.96 Å), whose exchange takes 2.58 eV.", "The mean distance to the atoms that were nearest to each site goes from 1.96 to 2.11 Å with P on B's site and from 1.96 to 1.83 Å with B on P's site.", "The crystal's gap in r²SCAN is 1.41 eV, and the swap leaves no level deep in it, and no free electrons or holes.", "A learned potential (PET-OMat) gave DFT its first guess, and found no other low minimum by pushing the atoms around this pair, leaving aside any in which it goes back. The relaxation kept any symmetry that the pair has, which may be all that stops its atoms from going back."]}, "run_times": {"this_property": ["The learned potential PET-OMat, relaxations of a supercell with an antisite pair (72 atoms, 1 defect position): 25 s on 16 vCPUs (AMD EPYC).", "r²SCAN relaxation in a fixed cell, 2 runs (72 atoms, 9 k-points): 61 s (3 steps) and 65 s (4 steps) on 16 vCPUs.", "r²SCAN single point, 3 runs (72 atoms): from 19 s (3×3×3 k-mesh) to 98 s (9 k-points, spin-polarised) on 16 vCPUs (AMD EPYC), summing to 2.8 min.", "r²SCAN single point, 2 runs (2 atoms): 1 s (324 k-points) and 4 s (972 k-points) on 4 vCPUs (AMD EPYC).", "Together these used 85 vCPU-minutes.", "Its runs, timed or not, include those on the perfect crystal."]}}